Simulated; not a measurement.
{"formula": "Tb5Tl3", "space_group": "I4/mcm", "property": "Bader charges", "method": {"name": "r²SCAN, with Bader's analysis of the density", "program": "our DFT code", "known_error": "In our tests on ten compounds of lanthanides with 4f in the core, our DFT code's charge on the lanthanide was 0.03 to 0.08 e higher than VASP's, and no other element's differed by more."}, "notes": ["Sites are numbered by element in the order of the structure's list, and are given only where an element's atoms differ by 0.05 e or more.", "A Bader charge is not an oxidation state: in a salt it's usually smaller, and in an alloy it also counts how the atoms share the space.", "Our own script averages the atoms' charges, and gives any maximum of the density on a bond between two like atoms of a non-metal or metalloid to those atoms.", "Electrons between the atoms, as in an electride, count as an atom's unless the density has a maximum there.", "The values leave out spin–orbit coupling.", "The remaining notes are on the crystal's structure and ground state.", "Tb is calculated as trivalent, with its 4f electrons held in the core, so their moment and levels are left out. Its PAW file is pslibrary's, regenerated with an added f projector that was set by agreement with VASP.", "The ground state's values with spin–orbit coupling are our DFT code's without it, plus the changes that VASP finds in r²SCAN, since our DFT code can't add it with our PAW files that hold 4f electrons in the core."], "caution": "The crystal's structure or ground state is in some doubt; see the notes after the results.", "values": {"mean_charges_e": {"Tb": 1.24, "Tl": -2.06}, "charges_of_unlike_sites_e": {"Tb1": 0.95, "Tb2": 1.31, "Tl1": -1.82, "Tl2": -2.18}, "mean_basin_volumes_Å3": {"Tb": 22.0, "Tl": 39.5}}, "structure": {"cell": {"a": 12.106, "c": 6.231}, "sites": [["Tb", "4b", 0, 0.5, 0.25], ["Tb", "16k", 0.0836, 0.2167, 0], ["Tl", "4a", 0, 0, 0.25], ["Tl", "8h", 0.1597, 0.6597, 0]], "relaxed_in": "r²SCAN", "starting_structure": "a calculated one from the Materials Project"}, "ground_state": {"method": "r²SCAN", "program": "our DFT code", "energy_above_hull_meV_per_atom": 5, "magnetic_order_without_4f_moments": "ferromagnetic"}, "notes_on_the_results": {"notes": ["The remaining notes are on the crystal's structure and ground state.", "DFT often gives a metal weak moments, outside its 4f shells, that the real one lacks, so this one's may not be real. In the real crystal, ordered 4f spins can induce such weak moments, and set their order.", "Its lanthanide's own metal may have a lower magnetic order or stacking than we have counted, which could raise the energy above the hull slightly."]}, "run_times": {"this_property": ["Our DFT code, r²SCAN single point with Bader charges, 2 runs (16 atoms, 192 k-points, spin-polarised): 61 to 63 s each on 16 vCPUs (AMD EPYC)."]}}